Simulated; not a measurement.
{"formula": "ZnSb2F12", "space_group": "P-1", "property": "orbital make-up of the electronic states", "method": {"name": "r²SCAN+rVV10, with Löwdin's projections of the states", "program": "our DFT code", "known_error": "In our tests on 61 crystals, our DFT code and VASP agreed within 0.05 eV on a centre and 1 point on a share nine times in ten, but another choice of orbitals often changes a share by 10 to 60% of itself, and typically moves a centre by 0.1 eV, or by 0.3 for an early metal's d and 0.7 for a metal's p."}, "notes": ["Our DFT code projects the states on free atoms' orbitals, made orthogonal by Löwdin's method, and our own script averages over energy, so counts and shares are approximate.", "A shell's centre is the mean energy of the middle 80% of its filled states, over all its element's atoms, and its marks are the means around their 10% and 90% points. Its count includes its share of the bonds, so a formally empty shell has one too.", "What a shell has below the lowest energy that is counted, as in the 2s bands of N, O and F, is left out, so its count can be short.", "In our tests against measurement (in arXiv:1505.05245 and arXiv:2007.11150), r²SCAN put the d states of Zn and Cd 1.6 to 3.2 eV too high.", "Energies are from the valence-band top, and states are counted down to −12 eV, or −17 for Zn 3d and Sb 5s. A shell may have gaps between its marks, so its centre is a mean and needn't be a level. Weight in a distant band can pull a mark far out, and the centre too.", "The shares of the highest filled and the lowest empty state are means over any states that are degenerate with them. Those within 0.3 eV can differ, since a flatter band nearby can outweigh that state.", "The rest of the states lies in shells that aren't named, such as most elements' outer s, or in no orbital, as between the atoms. Most metals' empty p shells aren't projected on, so their neighbours' counts and shares take in part of that weight.", "These states are calculated without spin–orbit coupling, which would split Sb 5p.", "The remaining notes are on the crystal's structure and ground state.", "The gap of a halide in r²SCAN+rVV10 is typically 25 to 35% too narrow, by our tests."], "structure": {"cell": {"a": 4.925, "b": 5.368, "c": 8.499, "alpha": 74.48, "beta": 89.79, "gamma": 62.98}, "sites": [["Zn", "1a", 0, 0, 0], ["Sb", "2i", 0.2621, 0.5117, 0.7331], ["F", "2i", -0.0002, 0.7324, 0.8714], ["F", "2i", 0.036, 0.2588, 0.4489], ["F", "2i", 0.068, 0.2632, 0.8011], ["F", "2i", 0.4539, 0.7454, 0.7134], ["F", "2i", 0.4595, 0.7435, 0.061], ["F", "2i", 0.4606, 0.7447, 0.3698]], "relaxed_in": "r²SCAN+rVV10", "starting_structure": "a guess, made by putting other elements into another crystal's structure, and relaxing or resizing it with learned potentials"}, "values": {"filled_shells": {"Zn 3d": {"electrons_per_atom": 10.0, "centre_eV": -2.32, "lower_mark_eV": -4.0, "upper_mark_eV": -0.4}, "Sb 5s": {"electrons_per_atom": 0.6, "centre_eV": -7.02, "lower_mark_eV": -7.2, "upper_mark_eV": -5.1}, "Sb 5p": {"electrons_per_atom": 0.8, "centre_eV": -3.59, "lower_mark_eV": -4.7, "upper_mark_eV": -1.6}, "F 2p": {"electrons_per_atom": 5.6, "centre_eV": -1.66, "lower_mark_eV": -4.4, "upper_mark_eV": -0.2}}, "shares_within_0.3_eV_of_the_valence_band_top_percent": {"F 2p": 91, "Zn 3d": 8, "the rest": 1}, "shares_within_0.3_eV_of_the_conduction_band_bottom_percent": {"Sb 5s": 41, "F 2p": 26, "Sb 5p": 1, "the rest": 32}, "shares_of_the_highest_filled_state_percent": {"F 2p": 94, "Zn 3d": 6, "the rest": 1}, "shares_of_the_lowest_empty_state_percent": {"Sb 5s": 41, "F 2p": 25, "Sb 5p": 1, "the rest": 34}}, "ground_state": {"method": "r²SCAN+rVV10", "program": "our DFT code", "energy_above_hull_meV_per_atom": 0, "magnetic_order": "none"}, "run_times": {"this_property": ["Our DFT code, r²SCAN+rVV10 single point with density of states (15 atoms, 108 k-points, 1,092-point k-mesh for the density of states): 42 s on 16 vCPUs (AMD EPYC)."]}}